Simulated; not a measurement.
{"material": "amorphous SiO₂/largely crystalline HfO₂ with an oxide layer of 75% Ti and 25% Tc", "family": "dipole layers between amorphous silica and largely crystalline hafnia", "design": {"dopant": "Tc", "codopant": "Ti", "share": 75}, "added_cations_1e14_per_cm2": {"Tc": 1.81, "Ti": 5.44}, "method": "Learned potentials made this structure. NEP89 quenched the two films, and PET-MAD relaxed them, and then, with every mass set to 25 u, melted the middle of the stack at 5000 K, held it at 3200 K for 4.5 ps, cooled it to 1400 K in 9 ps and then to 100 K, and relaxed it. r²SCAN at 500 eV (PAW, Γ point, dipole correction) then relaxed it for up to 12 steps, towards 0.12 eV/Å. Atoms tagged 0 stayed where the potentials put them, and those tagged 2 moved as one body. The undoped stacks' and crystalline oxides' values were calculated beforehand in the DFT code, with the same PAW files. A threshold shift is the vacuum step of a blank, which is the same stack with a layer of HfO₂, less this stack's. In trials with Tc alone, no chain of bonds joined the silica to the hafnia in 8 of 11 cells. The shift of such a cell is that of two separate faces with the oxide between them, and not of a bonded gate stack.", "check_against_measurements": "This method missed its check: for six elements, differences between mean shifts were 0.32 V off, where 0.25 was allowed and predicting no change gives 0.44. That supports a large change's direction, and not its size. The other quantities are unchecked. No measured shift was compared for Tc. Measured with Ti alone, in other stacks: about +0.25 V for 1 nm of its oxide (Maeng et al., Applied Physics Letters 96, 082905, 2010).", "limits": "There is no silicon channel, gate metal or fixed charge, and the layer was put at the interface by hand. The potentials have no explicit long-range electrostatics. PET-MAD's energies favour large dipoles more than r²SCAN's do, so it probably exaggerates differences between layers. The slab's free faces can set its gap. The melt's height is fixed by an assumed volume for each oxide, which the added thickness mostly repeats.", "note": "This is one small glass. Its step scatters from glass to glass by 0.6 to 1.2 V, depending on the layer, so only the mean of many is a prediction. A state's shares are as the DFT code divides it among the atoms, and another division would give other shares.", "zero_of_the_shifts": "The blank only adds HfO₂ to HfO₂, which should shift nothing, yet its vacuum step lies 0.26 ± 0.05 V from that of the stack with no layer, for an unknown cause. So the zero of these shifts is unsure by about that much, and those from the blank were mostly more negative than the measured ones.", "threshold_shift_of_all_cells_V": {"mean": -0.349, "standard_error": 0.079, "cells": 114, "mean_from_the_stack_with_no_layer": -0.101}, "r2SCAN": {"vacuum_step_hafnia_less_silica_eV": -1.098, "slab_gap_eV": 1.802, "highest_filled_state_shares": {"O": 0.95, "Si": 0.0, "Hf": 0.05, "Ti": 0.0, "Tc": 0.0}, "lowest_empty_state_shares": {"O": 0.48, "Si": 0.0, "Hf": 0.03, "Ti": 0.02, "Tc": 0.47}, "threshold_shift_V": -0.317, "largest_force_left_eV_per_angstrom": 0.222, "dopants": {"Tc": {"effective_coordination_number": 3.94, "oxygen_bond_angstrom": 1.71, "share_of_its_oxygens_on_Si": 0.0, "share_of_its_oxygens_on_Hf": 0.5}, "Ti": {"effective_coordination_number": 4.48, "oxygen_bond_angstrom": 1.872, "share_of_its_oxygens_on_Si": 0.09, "share_of_its_oxygens_on_Hf": 0.77}}, "Si_O_Si_bridges": 47, "oxygens_on_one_Si": 2, "O_O_bonds": 0}, "structure_from_the_learned_potentials": {"cell_angstrom": [10.5, 10.5, 30.0], "elements": "O O O O O Si Si O Si Si Si O Si Si O O O Si O Si Si O O Si Si Si O O O O O Si O O O O O O O O Si O O O Si O O O O O O O O Si O O O Si Si O Si Si Si O Si O Si O O O O O Hf O O O Hf O Hf O O O O O O O Hf O O O Hf Hf O O O O Hf O O O O O O Hf Hf O Hf O Hf O O Hf O O Hf Hf O O Hf O Hf O Hf O Hf O Hf O O Hf O Hf O O Hf O O O O O O O Hf Hf O O O Ti O O O Ti Tc O O O Ti Ti O Tc O O O Ti O O O O O Ti O", "tags": "101011000000111100101101001100010011001110100001010111001011010010110110211222221212112212212221212111111112222111222112211211122212121221211211111111111111111111111111111", "positions_angstrom": [[9.814, 7.311, 10.755], [6.463, 9.793, 5.358], [8.296, 5.867, 12.348], [7.145, 3.904, 5.739], [0.948, 6.266, 17.241], [9.342, 0.749, 9.128], [5.062, 9.721, 6.196], [4.737, 3.018, 6.282], [2.286, 0.317, 6.276], [1.471, 7.931, 7.545], [6.609, 5.971, 8.631], [3.157, 4.156, 8.012], [2.096, 5.457, 11.941], [9.632, 5.823, 11.418], [1.218, 8.078, 9.111], [3.047, 4.364, 12.643], [5.326, 6.929, 8.257], [5.747, 4.28, 6.474], [2.576, 6.878, 12.519], [3.699, 2.698, 7.472], [0.228, 8.57, 10.275], [5.67, 5.148, 12.459], [3.79, 0.089, 5.64], [4.633, 3.925, 12.663], [8.681, 3.822, 6.307], [6.807, 9.943, 8.625], [9.887, 9.904, 9.881], [3.606, 0.712, 11.043], [4.597, 8.189, 6.086], [6.177, 4.528, 8.024], [0.676, 4.201, 8.651], [3.92, 2.115, 10.266], [8.748, 3.639, 7.927], [8.982, 10.395, 5.419], [0.486, 5.343, 12.198], [6.778, 5.884, 10.202], [1.889, 9.407, 6.987], [8.011, 6.479, 7.91], [9.792, 2.148, 9.824], [7.702, 0.711, 9.121], [2.151, 4.201, 9.278], [4.516, 2.015, 8.691], [2.851, 3.246, 15.945], [9.978, 0.842, 7.635], [9.97, 1.032, 6.019], [5.452, 10.163, 7.735], [8.366, 7.775, 5.596], [2.461, 2.835, 10.108], [2.732, 6.909, 7.292], [1.282, 8.925, 11.441], [0.962, 0.732, 5.412], [4.959, 3.37, 14.144], [4.835, 2.96, 11.331], [2.704, 8.356, 11.94], [9.45, 2.54, 5.66], [2.49, 1.681, 7.149], [6.344, 7.616, 12.084], [7.912, 9.303, 5.937], [5.583, 8.768, 11.271], [6.405, 9.082, 9.922], [9.066, 6.73, 6.651], [6.777, 6.092, 11.801], [4.341, 6.862, 6.947], [4.889, 5.607, 6.042], [4.043, 0.158, 12.526], [9.337, 5.275, 5.969], [9.745, 3.647, 9.19], [5.526, 10.043, 12.281], [0.046, 7.358, 6.981], [2.339, 5.429, 10.317], [9.29, 4.698, 10.311], [7.828, 9.237, 7.571], [9.63, 9.476, 23.102], [9.43, 5.993, 20.973], [1.6, 5.871, 20.685], [0.243, 0.726, 22.823], [6.962, 7.726, 24.193], [5.81, 2.476, 24.632], [4.371, 2.474, 23.113], [3.002, 9.468, 24.575], [7.803, 0.366, 14.825], [0.558, 5.977, 24.638], [7.733, 2.897, 17.371], [5.811, 5.98, 24.632], [8.411, 8.27, 16.153], [8.858, 2.483, 20.837], [6.963, 4.227, 24.198], [3.001, 5.971, 24.586], [6.018, 9.384, 17.234], [0.244, 4.225, 22.826], [9.628, 2.477, 23.105], [2.905, 7.757, 20.54], [2.965, 0.725, 22.627], [5.491, 4.224, 22.816], [3.002, 2.467, 24.591], [4.231, 9.366, 20.977], [9.629, 5.977, 23.101], [2.501, 0.789, 16.049], [0.559, 2.474, 24.642], [3.792, 0.598, 18.961], [5.942, 7.653, 15.054], [9.437, 4.635, 18.756], [9.109, 2.841, 14.889], [0.257, 6.168, 19.251], [8.197, 7.806, 20.555], [0.372, 2.765, 16.952], [8.128, 0.622, 20.338], [5.492, 7.723, 22.807], [4.374, 5.972, 23.112], [2.968, 7.712, 22.627], [8.25, 2.48, 24.57], [5.178, 9.808, 19.204], [1.658, 9.558, 20.656], [4.273, 5.961, 20.97], [1.711, 7.722, 24.212], [1.709, 4.221, 24.218], [8.218, 4.226, 22.613], [9.234, 5.706, 15.931], [1.553, 9.582, 15.449], [8.218, 0.73, 22.613], [6.959, 0.727, 24.196], [6.523, 6.7, 17.626], [0.228, 9.569, 19.071], [8.25, 9.477, 24.563], [8.206, 4.329, 20.438], [4.018, 2.524, 21.01], [2.556, 0.942, 20.513], [2.966, 4.214, 22.634], [0.56, 9.474, 24.639], [4.375, 9.473, 23.104], [6.41, 3.895, 19.655], [1.711, 0.722, 24.214], [9.444, 9.495, 20.98], [0.246, 7.727, 22.818], [2.707, 4.038, 20.525], [5.811, 9.476, 24.626], [8.25, 5.98, 24.565], [9.148, 0.241, 18.779], [8.22, 7.724, 22.61], [6.914, 9.295, 20.245], [9.487, 7.729, 18.976], [5.489, 0.726, 22.811], [5.375, 5.695, 19.232], [9.317, 3.911, 16.762], [3.024, 8.608, 16.376], [6.435, 1.105, 19.236], [5.24, 4.288, 17.596], [2.833, 7.233, 17.45], [4.28, 7.84, 18.855], [1.426, 2.603, 20.788], [0.096, 0.357, 14.5], [10.229, 7.253, 16.144], [9.096, 1.232, 14.191], [1.274, 0.771, 18.728], [3.049, 9.446, 13.112], [3.275, 5.518, 18.762], [4.124, 2.116, 15.24], [6.165, 2.568, 18.048], [4.012, 8.388, 10.95], [6.737, 7.994, 16.477], [5.264, 1.801, 16.616], [3.898, 1.166, 13.713], [8.878, 1.373, 12.535], [3.496, 4.459, 17.179], [1.619, 7.813, 18.964], [2.717, 3.173, 18.518], [0.364, 9.114, 16.967], [3.502, 6.028, 16.278], [6.979, 6.255, 20.298], [1.865, 1.925, 17.41], [0.624, 7.818, 14.762]]}, "structure_after_r2SCAN": {"cell_angstrom": [10.5, 10.5, 30.0], "elements": "O O O O O Si Si O Si Si Si O Si Si O O O Si O Si Si O O Si Si Si O O O O O Si O O O O O O O O Si O O O Si O O O O O O O O Si O O O Si Si O Si Si Si O Si O Si O O O O O Hf O O O Hf O Hf O O O O O O O Hf O O O Hf Hf O O O O Hf O O O O O O Hf Hf O Hf O Hf O O Hf O O Hf Hf O O Hf O Hf O Hf O Hf O Hf O O Hf O Hf O O Hf O O O O O O O Hf Hf O O O Ti O O O Ti Tc O O O Ti Ti O Tc O O O Ti O O O O O Ti O", "tags": "101011000000111100101101001100010011001110100001010111001011010010110110211222221212112212212221212111111112222111222112211211122212121221211211111111111111111111111111111", "positions_angstrom": [[9.904, 7.386, 10.817], [6.463, 9.793, 5.358], [8.357, 5.923, 12.343], [7.145, 3.904, 5.739], [1.626, 7.269, 17.122], [9.331, 0.778, 9.121], [5.062, 9.721, 6.196], [4.737, 3.018, 6.282], [2.286, 0.317, 6.276], [1.471, 7.931, 7.545], [6.609, 5.971, 8.631], [3.157, 4.156, 8.012], [2.145, 5.57, 11.904], [9.692, 5.876, 11.413], [1.228, 8.105, 9.111], [3.134, 4.507, 12.616], [5.326, 6.929, 8.257], [5.747, 4.28, 6.474], [2.557, 7.025, 12.459], [3.699, 2.698, 7.472], [0.279, 8.651, 10.286], [5.674, 5.407, 12.459], [3.79, 0.089, 5.64], [4.725, 4.112, 12.477], [8.681, 3.822, 6.307], [6.807, 9.943, 8.625], [9.88, 9.939, 9.881], [3.787, 1.007, 11.264], [4.597, 8.189, 6.086], [6.177, 4.528, 8.024], [0.676, 4.201, 8.651], [3.973, 2.265, 10.249], [8.748, 3.639, 7.927], [8.982, 10.395, 5.419], [0.548, 5.378, 12.179], [6.818, 5.963, 10.201], [1.889, 9.407, 6.987], [8.011, 6.479, 7.91], [9.777, 2.175, 9.82], [7.693, 0.736, 9.088], [2.149, 4.227, 9.274], [4.516, 2.015, 8.691], [3.606, 4.034, 15.856], [9.978, 0.842, 7.635], [9.97, 1.032, 6.019], [5.452, 10.163, 7.735], [8.366, 7.775, 5.596], [2.462, 2.869, 10.114], [2.732, 6.909, 7.292], [1.37, 9.116, 11.384], [0.962, 0.732, 5.412], [5.223, 3.272, 13.744], [4.911, 3.328, 11.048], [2.754, 8.526, 11.953], [9.45, 2.54, 5.66], [2.49, 1.681, 7.149], [6.507, 7.77, 12.098], [7.912, 9.303, 5.937], [5.671, 8.897, 11.336], [6.43, 9.138, 9.944], [9.066, 6.73, 6.651], [6.861, 6.234, 11.789], [4.341, 6.862, 6.947], [4.889, 5.607, 6.042], [4.229, 0.337, 12.679], [9.337, 5.275, 5.969], [9.74, 3.673, 9.194], [5.666, 10.178, 12.342], [0.046, 7.358, 6.981], [2.364, 5.483, 10.278], [9.325, 4.768, 10.292], [7.828, 9.237, 7.571], [10.406, 10.537, 22.968], [10.172, 7.042, 20.839], [2.362, 6.907, 20.536], [1.019, 1.787, 22.689], [7.738, 8.787, 24.059], [6.586, 3.537, 24.498], [5.147, 3.535, 22.979], [3.778, 10.529, 24.441], [8.623, 1.396, 15.067], [1.334, 7.038, 24.504], [8.371, 3.919, 17.171], [6.587, 7.04, 24.498], [9.061, 9.327, 16.076], [9.592, 3.536, 20.668], [7.738, 5.288, 24.064], [3.777, 7.032, 24.452], [6.703, 10.437, 17.115], [1.02, 5.285, 22.692], [10.403, 3.537, 22.971], [3.663, 8.806, 20.39], [3.741, 1.786, 22.493], [6.267, 5.285, 22.682], [3.778, 3.528, 24.457], [4.983, 10.44, 20.862], [10.405, 7.037, 22.967], [3.07, 1.654, 16.228], [1.334, 3.534, 24.508], [4.514, 1.651, 18.856], [6.629, 8.857, 14.833], [10.142, 5.656, 18.626], [9.824, 3.889, 14.753], [0.974, 7.187, 19.134], [8.948, 8.863, 20.423], [1.013, 3.854, 16.808], [8.892, 1.659, 20.182], [6.268, 8.783, 22.673], [5.149, 7.033, 22.978], [3.744, 8.773, 22.493], [9.025, 3.541, 24.436], [5.911, 10.856, 19.102], [2.424, 10.564, 20.501], [5.036, 6.992, 20.81], [2.486, 8.782, 24.078], [2.485, 5.282, 24.084], [8.994, 5.287, 22.479], [9.838, 6.792, 15.901], [2.35, 10.482, 15.212], [8.994, 1.791, 22.479], [7.735, 1.788, 24.062], [7.095, 7.698, 17.336], [0.977, 10.591, 18.915], [9.025, 10.538, 24.429], [8.932, 5.369, 20.3], [4.775, 3.582, 20.854], [3.301, 1.977, 20.418], [3.742, 5.275, 22.5], [1.335, 10.535, 24.505], [5.151, 10.534, 22.97], [7.145, 4.932, 19.504], [2.487, 1.783, 24.08], [10.211, 10.542, 20.83], [1.022, 8.788, 22.684], [3.44, 5.074, 20.429], [6.587, 10.537, 24.492], [9.026, 7.041, 24.431], [9.877, 1.25, 18.609], [8.996, 8.785, 22.477], [7.666, 10.347, 20.11], [10.224, 8.756, 18.829], [6.265, 1.787, 22.677], [6.111, 6.706, 19.074], [9.94, 4.981, 16.638], [3.768, 9.513, 16.2], [7.178, 2.147, 19.123], [5.937, 5.254, 17.434], [3.492, 8.15, 17.294], [5.011, 8.915, 18.742], [2.178, 3.652, 20.741], [0.858, 1.402, 14.407], [10.88, 8.335, 16.113], [9.808, 2.22, 14.212], [1.924, 1.887, 18.746], [3.148, 9.632, 13.1], [4.051, 6.59, 18.529], [4.577, 2.57, 15.332], [6.838, 3.55, 17.913], [4.102, 8.533, 11.021], [7.379, 9.065, 16.304], [5.901, 2.658, 16.55], [4.026, 1.089, 14.074], [9.381, 2.211, 12.595], [4.2, 5.392, 16.993], [2.358, 8.804, 18.824], [3.31, 4.292, 18.401], [1.124, 10.101, 16.845], [4.039, 6.907, 16.046], [7.743, 7.334, 20.033], [2.437, 2.994, 17.384], [1.194, 8.808, 14.665]]}, "run_times": ["melt and quench of 2 cells with the learned potential PET-MAD, 64 runs (171 atoms): 2,274 to 5,690 s each on 4 vCPUs (AMD EPYC, Intel Xeon).", "r²SCAN relaxation, 128 runs (171 atoms): 137 to 883 s each on 16 vCPUs (AMD EPYC, Intel Xeon).", "HSE06 single point, 3 runs (171 atoms): 1,009 to 1,162 s each on 16 vCPUs (AMD EPYC)."]}